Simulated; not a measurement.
{"formula": "SnS2", "space_group": "P-3m1", "property": "the elastic constants, and the bulk, shear and Young's moduli", "method": {"name": "small strains, starting from the crystal as relaxed in BLYP", "program": "our DFT code", "run_in": "BLYP", "as_run": ["Our DFT code strained the relaxed crystal, in BLYP."], "by_quantity": ["elastic constant C₁₁, elastic constant C₁₂, elastic constant C₁₃, elastic constant C₃₃, elastic constant C₄₄, elastic constant C₆₆: BLYP; from a calculation that gave no moduli"], "in_general": "The cell is strained slightly along each independent direction, its atoms are relaxed, and the elastic constants are read from the stresses, in the ground state's own method and magnetic order. The moduli are Hill's means for a dense polycrystal at 0 K. They say how a perfect crystal gives at first, and nothing of when it yields or breaks. Our DFT code, VASP or ABINIT gives the forces and stresses, and our own scripts fit the constants to them. Outside our DFT code they also relax the atoms, and they correct VASP's stress for its cutoff."}, "notes": ["Our DFT code strained the relaxed crystal, in BLYP."], "caution": "Some of these results are doubtful; see the notes after them.", "values": {"bulk_modulus_in_GPa": null, "shear_modulus_in_GPa": null, "Young's_modulus_in_GPa": null}, "structure": {"cell": {"a": 3.795, "c": 10.719}, "sites": [["Sn", "1a", 0, 0, 0], ["S", "2d", "1/3", "2/3", 0.1384]], "relaxed_in": "BLYP", "starting_structure": "a measured one from the Crystallography Open Database"}, "notes_on_the_results": {"notes": ["Elastic constants in GPa (atoms relaxed under strains of about 1%, x along a and y in the plane of a and b): C₁₁ = 56.6, C₁₂ = 14.6, C₁₃ = 0.0, C₃₃ = 0.1, C₄₄ = 0.1, C₁₄ = 0.1.", "Hill's mean would give a bulk modulus of 8.0 GPa and a shear modulus of 5.5 GPa. Those may be far off, and don't count as results, since the strain ε₃ costs too little to tell whether the crystal is mechanically stable."], "on_the_method": {"caveats": ["Its layers, chains or molecules are all but unbound in this functional, so its volume probably depends on where the relaxation stopped."]}}, "run_times": {"this_calculation": ["Our DFT code, BLYP relaxation in a fixed cell for the elastic constants, 5 runs (3 atoms, 144 k-points): from 2 s (1 step) to 8 s (4 steps) on 4 vCPUs (AMD EPYC), summing to 30 s."]}}